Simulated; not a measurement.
{"formula": "Ti5Pt6Zn", "space_group": "Immm", "property": "electric field gradients and quadrupole couplings", "method": {"name": "r²SCAN", "program": "dft", "known_error": "These runs use the DFT code's usual PAW data, as the ground state did."}, "notes": ["The gradients are for atoms at rest. Vzz is the tensor's principal value of largest size. A coupling is the size of eQVzz/h, for the isotope's tabulated quadrupole moment Q (Stone, IAEA, INDC(NDS)-0833, 2021). A site's number counts its element's sites in the structure's order.", "Spin–orbit coupling is left out, which can move the gradients at and beside Pt. In our tests it moved some heavy elements' by next to nothing, and Bi's in Bi₂Se₃ by over half.", "The gradients are those of the magnetic state, whose order, uneven filling of the orbitals or slight distortion can give a site a gradient or an asymmetry that the structure's symmetry forbids. Where it makes a site's atoms differ, the largest is given. An NQR line leaves out the hyperfine field of that order, which would split it.", "The remaining notes are on the crystal's structure and ground state.", "r²SCAN can give a metal moments that are too large, or that the real one lacks, and can choose the wrong order."], "caution": "Some of these results are doubtful; see the notes after them.", "values": {"sites": {"Ti1": {"Vzz_1e21_V_per_m2": -0.95, "asymmetry": 0.04, "isotope": "49Ti", "quadrupole_coupling_size_MHz": 5.65, "highest_NQR_line_MHz": 1.21}, "Ti2": {"Vzz_1e21_V_per_m2": -0.22, "asymmetry": 0.29, "isotope": "49Ti", "quadrupole_coupling_size_MHz": 1.29, "highest_NQR_line_MHz": 0.273}, "Ti3": {"Vzz_1e21_V_per_m2": -0.33, "asymmetry": 0.73, "isotope": "49Ti", "quadrupole_coupling_size_MHz": 1.97, "highest_NQR_line_MHz": 0.399}, "Pt1": {"Vzz_1e21_V_per_m2": -3.33, "asymmetry": 0.37, "Vzz_axis": "along c"}, "Pt2": {"Vzz_1e21_V_per_m2": 3.23, "asymmetry": 0.96, "Vzz_axis": "at 14° to its shortest bond (to Ti)"}, "Zn": {"Vzz_1e21_V_per_m2": -0.83, "asymmetry": 0.91, "isotope": "67Zn", "quadrupole_coupling_size_MHz": 2.44, "highest_NQR_line_MHz": 0.654}}}, "structure": {"cell": {"a": 3.986, "b": 7.62, "c": 11.992}, "sites": [["Ti", "2a", 0, 0, 0], ["Ti", "4i", 0, 0, 0.3305], ["Ti", "4j", 0.5, 0, 0.1635], ["Pt", "4h", 0, 0.2447, 0.5], ["Pt", "8l", 0, 0.2512, 0.1675], ["Zn", "2d", 0.5, 0, 0.5]], "relaxed_in": "r²SCAN", "starting_structure": "a calculated one from the Alexandria database"}, "ground_state": {"method": "r²SCAN", "program": "dft", "energy_above_hull_meV_per_atom": 37, "magnetic_order": "antiferromagnetic", "kind_of_order_is_decided_in_this_method": false}, "notes_on_the_results": {"notes": ["At Pt1, a coarser mesh of k-points changes the gradient by 7%.", "At Pt2, a coarser mesh of k-points changes the gradient by 7%.", "By Löwdin's projections in the DFT code, Pt1's d orbitals hold 8.98 electrons, and dxy + dx²−y² − (dxz + dyz)/2 − dz² is +0.04, with z along the axis of Vzz; Pt2's d orbitals hold 8.94 electrons, and dxy + dx²−y² − (dxz + dyz)/2 − dz² is −0.03, with z along the axis of Vzz. These counts move charge from anions to cations, so they compare only between sites with like neighbours, and to about 0.03 electron. A positive imbalance makes Vzz more positive, but uneven p orbitals, which aren't counted, often outweigh it.", "The gradient at Pt1 and Pt2 is what is left of large parts that cancel.", "At Ti1, Ti2, Ti3 and Zn, a coarser mesh of k-points may change the gradient by up to a quarter, or by 0.04 × 10²¹ V/m² where it is small.", "We haven't compared a gradient at Pt1 and Pt2 with measurement, so the known error doesn't cover it.", "Where the asymmetry is near 1, Vzz's sign and axis say little.", "The remaining notes are on the crystal's structure and ground state.", "The magnetic order is undecided, since the lowest states are too close to rank with confidence."]}, "run_times": {"this_property": ["r²SCAN single point with electric field gradients (24 atoms, 528 k-points, spin-polarised): 1.8 min on 16 vCPUs (Intel Xeon).", "r²SCAN single point with electric field gradients on a coarser k-mesh as a check (24 atoms, 240 k-points, spin-polarised): 77 s on 16 vCPUs (Intel Xeon).", "r²SCAN single point (24 atoms, 270 k-points, spin-polarised): 96 s on 16 vCPUs (AMD EPYC).", "Together these used 74 vCPU-minutes."]}}